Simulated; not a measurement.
{"formula": "Er(OH)2Cl", "space_group": "P2_1/m", "property": "refractive index and optical absorption", "method": {"name": "r²SCAN+rVV10 by independent particles, moved to HSE06's gap, without excitons, local fields, phonons or spin–orbit coupling", "program": "our DFT code"}, "notes": ["Local fields would lower the index and the absorption most for light polarised perpendicular to its layers. In our tests on four layered semiconductors, that index less the one within the layers was 0.2 to 0.6 too high, so a large birefringence may be half the real one, and a small one many times too small or of the wrong sign. The 4f electrons of Er are held in the core, so every transition from or to them is missing, and the real crystal can absorb light below these onsets.", "The onsets share the error of HSE06's gap. In our tests on 19 crystals other than halides to which it gave over 6 eV, HSE06 missed the measured gap, mostly an edge of absorption, by 0.65 eV on average, and was usually too narrow.", "The remaining notes are on the crystal's structure and ground state.", "Er is calculated as trivalent, with its 4f electrons held in the core, so their moment and levels are left out. Its PAW file is pslibrary's, regenerated with an added f projector that was set by agreement with VASP.", "The gap in r²SCAN+rVV10 is usually too narrow, but the 4f levels that are left out, above all Pr's and Tb's, can really lie inside a wide gap, and make the real one narrower still."], "values": {"refractive_index_at_long_wavelengths": 1.8, "electronic_permittivity": 3.26, "refractive_index_at_589_nm": 1.83, "refractive_index_at_589_nm_by_polarisation": {"nearly perpendicular to the bc plane": 1.78, "along b": 1.84, "at 6° from c": 1.85}, "birefringence_at_long_wavelengths": 0.066, "birefringence_at_589_nm": 0.069, "abbe_number": 56, "onset_of_direct_absorption_at_1_per_μm_eV": 7.02, "onset_above_band_gap_eV": 0.77, "onset_of_direct_absorption_at_10_per_μm_eV": 7.36, "direct_absorption_at_589_nm_per_μm": 0, "efficiency_of_an_ideal_solar_cell_0.5_μm_thick_by_direct_absorption_percent": 0.0}, "structure": {"cell": {"a": 6.113, "b": 3.544, "c": 6.541, "beta": 106.14}, "sites": [["Er", "2e", 0.2162, 0.25, 0.3892], ["O", "2e", 0.0476, 0.25, 0.6609], ["O", "2e", 0.6044, 0.25, 0.4085], ["H", "2e", 0.1425, 0.25, 0.8067], ["H", "2e", 0.6247, 0.25, 0.2668], ["Cl", "2e", 0.7298, 0.25, 0.9275]], "relaxed_in": "r²SCAN+rVV10", "starting_structure": "a measured one from the Crystallography Open Database"}, "ground_state": {"method": "r²SCAN+rVV10", "program": "our DFT code", "energy_above_hull_meV_per_atom": 0, "magnetic_order_without_4f_moments": "none"}, "notes_on_the_results": {"notes": ["Every transition is moved up by 1.00 eV, which makes the least direct gap 6.25 eV, as in HSE06. That is also its band gap.", "The transition across r²SCAN+rVV10's least direct gap, at Γ, is forbidden or nearly so: its Kane energy 2|p|²/m is under 0.01 eV. The first transition at that point whose mean Kane energy is 1 eV or more lies 0.76 eV higher.", "Direct absorption that is under 1 per μm, but can still matter in a thick piece, begins at the least direct gap of 6.25 eV.", "Some polarisation reaches 1 per μm at 6.98 eV, and at 7.20 eV all of them do, a spread of 0.22 eV. The first polarisation lies nearly perpendicular to the bc plane and the last perpendicular to the ab plane, 77° apart.", "Up to 13 eV, the mean ε₂, smoothed, has a peak of 5.4 at 9.5 eV."], "on_the_method": {"known_error": "We have no test with 4f electrons held in the core, and in our tests on 54 other crystals with direct gaps over 1.2 eV, it missed the refractive index measured below the gap by 3% on average."}}, "run_times": {"this_property": ["Our DFT code, HSE06 single point with band energies (12 atoms, 48 k-points, bands at 2 k-points): 26 s on 16 vCPUs (AMD EPYC).", "Our DFT code, r²SCAN+rVV10 single point with independent-particle optics, 2 runs (12 atoms, 120 k-points): 25 s (1 k-point for the optics, 32 empty bands) and 2.1 min (43 empty bands) on 4 vCPUs (AMD EPYC).", "Together these used 17 vCPU-minutes."]}}